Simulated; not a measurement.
{"formula": "Rb2CoCl4", "space_group": "Pnma", "property": "infrared spectrum", "method": {"name": "r²SCAN+U+rVV10 (U = 2.3 eV on Co), from the harmonic vibrations at Γ and the Born charges, with those charges from Berry phases, and with the electronic permittivity in HSE06", "program": "dft", "known_error": "In our tests of r²SCAN on 200 measured infrared and Raman lines of 41 crystals, half of the frequencies were within 1.6% and nine in ten within 7%, soft ones worst, but no intensity was compared with a measurement; none of those tests was on a magnet."}, "notes": ["In our tests HSE06's electronic permittivity was 5% below the measured one in MnO, and 7 to 25% below PBEsol+U's in four oxides.", "By symmetry, the optical modes are 13Ag + 8B1g + 13B2g + 8B3g, seen in Raman spectra alone; 12B1u + 7B2u + 12B3u, seen in infrared spectra alone; and 8Au, seen in neither.", "Only a few kinds of bond are examined in naming a mode's motion, so it may also stretch others.", "The magnetic order has less symmetry than the atoms, and the modes are averaged over its domains, so any splitting that it causes is left out.", "The lines are at their harmonic, transverse frequencies. Stability away from Γ wasn't calculated. Intensities are areas, averaged over directions and for a mole of the formula as it's written. A relative one has the largest as 100, and is null where symmetry forbids the line. Brackets give the direction of the field that is absorbed. Only the main shares of the kinetic energy are given.", "The remaining notes are on the crystal's structure and ground state.", "In our tests on five chlorides and bromides, the gap in r²SCAN with a U was up to 1.5 eV too narrow.", "r²SCAN+U+rVV10 can choose the wrong magnetic order, or give one to a crystal that really has none."], "caution": "Some of these results are doubtful; see the notes after them.", "structure": {"cell": {"a": 9.249, "b": 7.089, "c": 12.511}, "sites": [["Rb", "4c", 0.019, 0.25, 0.1742], ["Rb", "4c", 0.3724, 0.25, 0.9132], ["Co", "4c", 0.2747, 0.25, 0.5755], ["Cl", "4c", 0.1839, 0.25, 0.4068], ["Cl", "4c", 0.5186, 0.25, 0.5914], ["Cl", "8d", 0.1767, -0.0064, 0.6539]], "relaxed_in": "r²SCAN+U+rVV10 (U = 2.3 eV on Co)", "starting_structure": "a measured one from the Crystallography Open Database"}, "values": {"infrared_active_lines": 31, "strongest_line_cm-1": 321, "its_intensity_km_per_mol": 126, "total_intensity_km_per_mol": 638, "highest_polar_longitudinal_frequency_cm-1": 347, "lines": [{"frequency_cm-1": 13, "symmetry": "B3g", "relative_intensity": null, "raman_active": true, "kinetic_energy": "Cl 96%", "motion": "turns CoCl₄ groups"}, {"frequency_cm-1": 20, "symmetry": "Au", "relative_intensity": null, "raman_active": false, "kinetic_energy": "Cl 67%, Rb 30%"}, {"frequency_cm-1": 25, "symmetry": "B1g", "relative_intensity": null, "raman_active": true, "kinetic_energy": "Cl 77%"}, {"frequency_cm-1": 26, "symmetry": "B2u (∥ b)", "relative_intensity": 10, "raman_active": false, "kinetic_energy": "Cl 89%", "motion": "turns CoCl₄ groups"}, {"frequency_cm-1": 27, "symmetry": "Au", "relative_intensity": null, "raman_active": false, "kinetic_energy": "Rb 48%, Cl 42%"}, {"frequency_cm-1": 29, "symmetry": "B1u (∥ c)", "relative_intensity": 2, "raman_active": false, "kinetic_energy": "Rb 46%, Cl 38%, Co 16%"}, {"frequency_cm-1": 30, "symmetry": "Ag", "relative_intensity": null, "raman_active": true, "kinetic_energy": "Rb 54%, Cl 39%"}, {"frequency_cm-1": 32, "symmetry": "B3u (∥ a)", "relative_intensity": 1, "raman_active": false, "kinetic_energy": "Rb 87%"}, {"frequency_cm-1": 35, "symmetry": "B3g", "relative_intensity": null, "raman_active": true, "kinetic_energy": "Rb 57%, Cl 42%"}, {"frequency_cm-1": 35, "symmetry": "B2g", "relative_intensity": null, "raman_active": true, "kinetic_energy": "Rb 76%, Cl 20%"}, {"frequency_cm-1": 38, "symmetry": "B1g", "relative_intensity": null, "raman_active": true, "kinetic_energy": "Rb 78%, Cl 17%"}, {"frequency_cm-1": 42, "symmetry": "Ag", "relative_intensity": null, "raman_active": true, "kinetic_energy": "Rb 79%, Cl 20%"}, {"frequency_cm-1": 42, "symmetry": "B1u (∥ c)", "relative_intensity": 11, "raman_active": false, "kinetic_energy": "Rb 79%, Cl 17%"}, {"frequency_cm-1": 50, "symmetry": "B3g", "relative_intensity": null, "raman_active": true, "kinetic_energy": "Rb 64%, Cl 23%"}, {"frequency_cm-1": 51, "symmetry": "B2u (∥ b)", "relative_intensity": 20, "raman_active": false, "kinetic_energy": "Cl 69%, Rb 28%"}, {"frequency_cm-1": 52, "symmetry": "Au", "relative_intensity": null, "raman_active": false, "kinetic_energy": "Rb 64%, Cl 33%"}, {"frequency_cm-1": 53, "symmetry": "B2g", "relative_intensity": null, "raman_active": true, "kinetic_energy": "Rb 66%, Cl 23%"}, {"frequency_cm-1": 54, "symmetry": "B2u (∥ b)", "relative_intensity": 0, "raman_active": false, "kinetic_energy": "Rb 84%, Cl 16%"}, {"frequency_cm-1": 54, "symmetry": "Ag", "relative_intensity": null, "raman_active": true, "kinetic_energy": "Cl 49%, Rb 27%, Co 23%", "motion": "shifts CoCl₄ groups"}, {"frequency_cm-1": 57, "symmetry": "B1g", "relative_intensity": null, "raman_active": true, "kinetic_energy": "Rb 67%, Cl 31%"}, {"frequency_cm-1": 59, "symmetry": "B3g", "relative_intensity": null, "raman_active": true, "kinetic_energy": "Cl 42%, Rb 40%, Co 18%", "motion": "shifts CoCl₄ groups"}, {"frequency_cm-1": 60, "symmetry": "B3u (∥ a)", "relative_intensity": 0, "raman_active": false, "kinetic_energy": "Rb 57%, Cl 41%"}, {"frequency_cm-1": 61, "symmetry": "Au", "relative_intensity": null, "raman_active": false, "kinetic_energy": "Cl 63%, Rb 37%", "motion": "turns CoCl₄ groups"}, {"frequency_cm-1": 62, "symmetry": "B2g", "relative_intensity": null, "raman_active": true, "kinetic_energy": "Cl 36%, Rb 36%, Co 28%", "motion": "shifts CoCl₄ groups"}, {"frequency_cm-1": 67, "symmetry": "Ag", "relative_intensity": null, "raman_active": true, "kinetic_energy": "Rb 71%, Cl 20%"}, {"frequency_cm-1": 67, "symmetry": "B1g", "relative_intensity": null, "raman_active": true, "kinetic_energy": "Cl 76%"}, {"frequency_cm-1": 71, "symmetry": "Au", "relative_intensity": null, "raman_active": false, "kinetic_energy": "Cl 75%"}, {"frequency_cm-1": 73, "symmetry": "Ag", "relative_intensity": null, "raman_active": true, "kinetic_energy": "Rb 57%, Cl 35%"}, {"frequency_cm-1": 73, "symmetry": "B3g", "relative_intensity": null, "raman_active": true, "kinetic_energy": "Cl 67%, Rb 31%"}, {"frequency_cm-1": 74, "symmetry": "B2g", "relative_intensity": null, "raman_active": true, "kinetic_energy": "Rb 48%, Cl 46%"}, {"frequency_cm-1": 75, "symmetry": "B3u (∥ a)", "relative_intensity": 3, "raman_active": false, "kinetic_energy": "Rb 62%, Cl 23%"}, {"frequency_cm-1": 76, "symmetry": "B2u (∥ b)", "relative_intensity": 17, "raman_active": false, "kinetic_energy": "Cl 66%, Rb 26%"}, {"frequency_cm-1": 79, "symmetry": "B1g", "relative_intensity": null, "raman_active": true, "kinetic_energy": "Cl 75%, Rb 23%"}, {"frequency_cm-1": 79, "symmetry": "B1u (∥ c)", "relative_intensity": 9, "raman_active": false, "kinetic_energy": "Cl 69%, Rb 28%", "motion": "turns CoCl₄ groups"}, {"frequency_cm-1": 85, "symmetry": "B3u (∥ a)", "relative_intensity": 2, "raman_active": false, "kinetic_energy": "Cl 39%, Rb 32%, Co 29%"}, {"frequency_cm-1": 86, "symmetry": "B2g", "relative_intensity": null, "raman_active": true, "kinetic_energy": "Rb 51%, Cl 40%"}, {"frequency_cm-1": 90, "symmetry": "Ag", "relative_intensity": null, "raman_active": true, "kinetic_energy": "Cl 58%, Rb 28%"}, {"frequency_cm-1": 91, "symmetry": "B1u (∥ c)", "relative_intensity": 5, "raman_active": false, "kinetic_energy": "Rb 80%, Cl 19%"}, {"frequency_cm-1": 91, "symmetry": "B3u (∥ a)", "relative_intensity": 6, "raman_active": false, "kinetic_energy": "Cl 58%, Rb 41%"}, {"frequency_cm-1": 96, "symmetry": "B2g", "relative_intensity": null, "raman_active": true, "kinetic_energy": "Rb 49%, Cl 34%, Co 18%"}, {"frequency_cm-1": 97, "symmetry": "B1u (∥ c)", "relative_intensity": 5, "raman_active": false, "kinetic_energy": "Rb 43%, Cl 38%, Co 19%"}, {"frequency_cm-1": 103, "symmetry": "B1u (∥ c)", "relative_intensity": 19, "raman_active": false, "kinetic_energy": "Rb 60%, Cl 31%"}, {"frequency_cm-1": 103, "symmetry": "Au", "relative_intensity": null, "raman_active": false, "kinetic_energy": "Cl 90%", "motion": "bends CoCl₄ groups"}, {"frequency_cm-1": 104, "symmetry": "Ag", "relative_intensity": null, "raman_active": true, "kinetic_energy": "Rb 48%, Cl 32%, Co 20%"}, {"frequency_cm-1": 105, "symmetry": "B2u (∥ b)", "relative_intensity": 7, "raman_active": false, "kinetic_energy": "Cl 96%", "motion": "bends CoCl₄ groups"}, {"frequency_cm-1": 106, "symmetry": "B3u (∥ a)", "relative_intensity": 29, "raman_active": false, "kinetic_energy": "Rb 48%, Cl 27%, Co 25%"}, {"frequency_cm-1": 107, "symmetry": "B2g", "relative_intensity": null, "raman_active": true, "kinetic_energy": "Cl 47%, Rb 46%"}, {"frequency_cm-1": 109, "symmetry": "B1g", "relative_intensity": null, "raman_active": true, "kinetic_energy": "Cl 96%", "motion": "bends CoCl₄ groups"}, {"frequency_cm-1": 115, "symmetry": "B3g", "relative_intensity": null, "raman_active": true, "kinetic_energy": "Cl 96%", "motion": "bends CoCl₄ groups"}, {"frequency_cm-1": 121, "symmetry": "B3u (∥ a)", "relative_intensity": 0, "raman_active": false, "kinetic_energy": "Cl 88%", "motion": "bends CoCl₄ groups"}, {"frequency_cm-1": 122, "symmetry": "B2g", "relative_intensity": null, "raman_active": true, "kinetic_energy": "Cl 83%", "motion": "bends CoCl₄ groups"}, {"frequency_cm-1": 123, "symmetry": "Ag", "relative_intensity": null, "raman_active": true, "kinetic_energy": "Cl 65%, Rb 28%", "motion": "bends CoCl₄ groups"}, {"frequency_cm-1": 126, "symmetry": "Au", "relative_intensity": null, "raman_active": false, "kinetic_energy": "Cl 71%, Co 26%", "motion": "bends CoCl₄ groups"}, {"frequency_cm-1": 126, "symmetry": "B2u (∥ b)", "relative_intensity": 12, "raman_active": false, "kinetic_energy": "Cl 68%, Co 31%", "motion": "bends CoCl₄ groups"}, {"frequency_cm-1": 126, "symmetry": "B1u (∥ c)", "relative_intensity": 1, "raman_active": false, "kinetic_energy": "Cl 88%", "motion": "bends CoCl₄ groups"}, {"frequency_cm-1": 128, "symmetry": "B1g", "relative_intensity": null, "raman_active": true, "kinetic_energy": "Cl 70%, Co 27%", "motion": "bends CoCl₄ groups"}, {"frequency_cm-1": 128, "symmetry": "B1u (∥ c)", "relative_intensity": 14, "raman_active": false, "kinetic_energy": "Cl 64%, Co 35%", "motion": "bends CoCl₄ groups"}, {"frequency_cm-1": 130, "symmetry": "B3g", "relative_intensity": null, "raman_active": true, "kinetic_energy": "Cl 75%, Co 25%", "motion": "bends CoCl₄ groups"}, {"frequency_cm-1": 135, "symmetry": "Ag", "relative_intensity": null, "raman_active": true, "kinetic_energy": "Cl 80%", "motion": "bends CoCl₄ groups"}, {"frequency_cm-1": 136, "symmetry": "B3u (∥ a)", "relative_intensity": 7, "raman_active": false, "kinetic_energy": "Cl 76%", "motion": "bends CoCl₄ groups"}, {"frequency_cm-1": 137, "symmetry": "B2g", "relative_intensity": null, "raman_active": true, "kinetic_energy": "Cl 68%, Co 18%", "motion": "bends CoCl₄ groups"}, {"frequency_cm-1": 149, "symmetry": "B1u (∥ c)", "relative_intensity": 0, "raman_active": false, "kinetic_energy": "Cl 77%", "motion": "bends CoCl₄ groups"}, {"frequency_cm-1": 149, "symmetry": "B3u (∥ a)", "relative_intensity": 29, "raman_active": false, "kinetic_energy": "Cl 76%, Co 16%", "motion": "bends CoCl₄ groups"}, {"frequency_cm-1": 151, "symmetry": "Ag", "relative_intensity": null, "raman_active": true, "kinetic_energy": "Cl 83%, Co 16%", "motion": "bends CoCl₄ groups"}, {"frequency_cm-1": 152, "symmetry": "B2g", "relative_intensity": null, "raman_active": true, "kinetic_energy": "Cl 84%", "motion": "bends CoCl₄ groups"}, {"frequency_cm-1": 291, "symmetry": "Ag", "relative_intensity": null, "raman_active": true, "kinetic_energy": "Cl 92%", "motion": "stretches Co–Cl"}, {"frequency_cm-1": 292, "symmetry": "B3u (∥ a)", "relative_intensity": 5, "raman_active": false, "kinetic_energy": "Cl 97%", "motion": "stretches Co–Cl"}, {"frequency_cm-1": 292, "symmetry": "B2g", "relative_intensity": null, "raman_active": true, "kinetic_energy": "Cl 95%", "motion": "stretches Co–Cl"}, {"frequency_cm-1": 293, "symmetry": "B1u (∥ c)", "relative_intensity": 7, "raman_active": false, "kinetic_energy": "Cl 96%", "motion": "stretches Co–Cl"}, {"frequency_cm-1": 313, "symmetry": "Ag", "relative_intensity": null, "raman_active": true, "kinetic_energy": "Cl 63%, Co 37%", "motion": "stretches Co–Cl antisymmetrically"}, {"frequency_cm-1": 317, "symmetry": "B2g", "relative_intensity": null, "raman_active": true, "kinetic_energy": "Cl 62%, Co 38%", "motion": "stretches Co–Cl antisymmetrically"}, {"frequency_cm-1": 319, "symmetry": "B1u (∥ c)", "relative_intensity": 79, "raman_active": false, "kinetic_energy": "Cl 63%, Co 37%", "motion": "stretches Co–Cl antisymmetrically"}, {"frequency_cm-1": 320, "symmetry": "Au", "relative_intensity": null, "raman_active": false, "kinetic_energy": "Cl 59%, Co 41%", "motion": "stretches Co–Cl antisymmetrically"}, {"frequency_cm-1": 321, "symmetry": "B3g", "relative_intensity": null, "raman_active": true, "kinetic_energy": "Cl 59%, Co 41%", "motion": "stretches Co–Cl antisymmetrically"}, {"frequency_cm-1": 321, "symmetry": "B1g", "relative_intensity": null, "raman_active": true, "kinetic_energy": "Cl 59%, Co 41%", "motion": "stretches Co–Cl antisymmetrically"}, {"frequency_cm-1": 321, "symmetry": "B2u (∥ b)", "relative_intensity": 100, "raman_active": false, "kinetic_energy": "Cl 59%, Co 41%", "motion": "stretches Co–Cl antisymmetrically"}, {"frequency_cm-1": 326, "symmetry": "B3u (∥ a)", "relative_intensity": 99, "raman_active": false, "kinetic_energy": "Cl 58%, Co 42%", "motion": "stretches Co–Cl antisymmetrically"}, {"frequency_cm-1": 332, "symmetry": "Ag", "relative_intensity": null, "raman_active": true, "kinetic_energy": "Cl 63%, Co 37%", "motion": "stretches Co–Cl antisymmetrically"}, {"frequency_cm-1": 333, "symmetry": "B1u (∥ c)", "relative_intensity": 2, "raman_active": false, "kinetic_energy": "Cl 61%, Co 39%", "motion": "stretches Co–Cl antisymmetrically"}, {"frequency_cm-1": 336, "symmetry": "B3u (∥ a)", "relative_intensity": 3, "raman_active": false, "kinetic_energy": "Cl 65%, Co 34%", "motion": "stretches Co–Cl antisymmetrically"}, {"frequency_cm-1": 337, "symmetry": "B2g", "relative_intensity": null, "raman_active": true, "kinetic_energy": "Cl 62%, Co 38%", "motion": "stretches Co–Cl antisymmetrically"}]}, "ground_state": {"method": "r²SCAN+U+rVV10", "program": "dft", "energy_above_hull_meV_per_atom": 1, "magnetic_order": "ferrimagnetic", "kind_of_order_is_decided_in_this_method": false}, "notes_on_the_results": {"notes": ["The second strongest line, at 326 cm⁻¹, is 99% as strong as the strongest, so a small error could make them change places.", "The Born charges, as means over directions and each element's atoms, are 1.25 for Rb, 1.67 for Co and −1.04 for Cl. A line's dipole needn't follow from the mean Born charges, since their principal values run from −1.55 to −0.76 for Cl.", "The lowest vibration at Γ, at 13 cm⁻¹, is too near zero to tell whether the crystal would distort.", "The remaining notes are on the crystal's structure and ground state.", "An atom of Co has a shortest bond of 2.26 Å, against 2.08 in the starting structure.", "The magnetic order is undecided, since the lowest states are too close to rank with confidence.", "The gap depends on the order: in r²SCAN+U+rVV10 and on the same k-points, another state, with opposed spins and no net moment, has a gap that is 0.07 eV wider."]}, "run_times": {"this_property": ["r²SCAN+U+rVV10 finite-difference Γ-point phonons with their ground state (28 atoms, 12 k-points, spin-polarised): 45 min on 16 vCPUs (Intel Xeon).", "r²SCAN+U+rVV10 single point with Berry-phase polarisation, 105 runs (28 atoms, 24 k-points, spin-polarised): 20 to 79 s each on 16 vCPUs, summing to 84 min.", "HSE06 single point (28 atoms, 4 k-points, spin-polarised): 8.2 min on 16 vCPUs (Intel Xeon).", "HSE06 DFPT permittivity and Born charges with their ground state (28 atoms, 4 k-points, further k-points of its own for the field's response, spin-polarised): 22 min on 32 vCPUs (Intel Xeon).", "Together these used 48 vCPU-hours."]}}